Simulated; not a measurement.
{"material": "amorphous SiO₂/largely crystalline HfO₂ with an oxide layer of 75% Al and 25% P", "family": "dipole layers between amorphous silica and largely crystalline hafnia", "design": {"dopant": "Al", "codopant": "P", "share": 25}, "added_cations_1e14_per_cm2": {"Al": 5.44, "P": 1.81}, "method": "Learned potentials made this structure. NEP89 quenched the two films, and PET-MAD relaxed them, and then, with every mass set to 25 u, melted the middle of the stack at 5000 K, held it at 3200 K for 4.5 ps, cooled it to 1400 K in 9 ps and then to 100 K, and relaxed it. r²SCAN at 500 eV (PAW, Γ point, dipole correction) then relaxed it for up to 12 steps, towards 0.12 eV/Å. Atoms tagged 0 stayed where the potentials put them, and those tagged 2 moved as one body. The undoped stacks' and crystalline oxides' values were calculated beforehand in the DFT code, with the same PAW files. A threshold shift is the vacuum step of a blank, which is the same stack with a layer of HfO₂, less this stack's. In trials with P alone, no chain of bonds joined the silica to the hafnia in 3 of 16 cells. The shift of such a cell is that of two separate faces with the oxide between them, and not of a bonded gate stack.", "check_against_measurements": "This method missed its check: for six elements, differences between mean shifts were 0.32 V off, where 0.25 was allowed and predicting no change gives 0.44. That supports a large change's direction, and not its size. The other quantities are unchecked. Measured with Al alone, in other stacks: +40 mV for each 10¹⁴/cm² (Suarez-Segovia et al., IEEE Electron Device Letters), and +0.12 V for 0.56 nm of its oxide (Zheng et al., IEEE Transactions on Electron Devices, 2022). No measured shift was compared for P.", "limits": "There is no silicon channel, gate metal or fixed charge, and the layer was put at the interface by hand. The potentials have no explicit long-range electrostatics. PET-MAD's energies favour large dipoles more than r²SCAN's do, so it probably exaggerates differences between layers. The slab's free faces can set its gap. The melt's height is fixed by an assumed volume for each oxide, which the added thickness mostly repeats.", "note": "This is one small glass. Its step scatters from glass to glass by 0.6 to 1.2 V, depending on the layer, so only the mean of many is a prediction. A state's shares are as the DFT code divides it among the atoms, and another division would give other shares.", "zero_of_the_shifts": "The blank only adds HfO₂ to HfO₂, which should shift nothing, yet its vacuum step lies 0.26 ± 0.05 V from that of the stack with no layer, for an unknown cause. So the zero of these shifts is unsure by about that much, and those from the blank were mostly more negative than the measured ones.", "threshold_shift_of_all_cells_V": {"mean": 0.041, "standard_error": 0.094, "cells": 127, "mean_from_the_stack_with_no_layer": 0.302}, "r2SCAN": {"vacuum_step_hafnia_less_silica_eV": -1.643, "slab_gap_eV": 3.916, "highest_filled_state_shares": {"O": 0.95, "Si": 0.01, "Hf": 0.0, "Al": 0.01, "P": 0.03}, "lowest_empty_state_shares": {"O": 0.42, "Si": 0.0, "Hf": 0.56, "Al": 0.02, "P": 0.0}, "threshold_shift_V": -0.134, "largest_force_left_eV_per_angstrom": 0.079, "dopants": {"Al": {"effective_coordination_number": 4.26, "oxygen_bond_angstrom": 1.804, "share_of_its_oxygens_on_Si": 0.29, "share_of_its_oxygens_on_Hf": 0.71}, "P": {"effective_coordination_number": 3.91, "oxygen_bond_angstrom": 1.539, "share_of_its_oxygens_on_Si": 0.12, "share_of_its_oxygens_on_Hf": 0.38}}, "Si_O_Si_bridges": 42, "oxygens_on_one_Si": 12, "O_O_bonds": 0}, "structure_from_the_learned_potentials": {"cell_angstrom": [10.5, 10.5, 30.0], "elements": "O O Si O Si Si Si O O O O Si O O O O O O O Si O Si O Si O Si Si O O Si O Si O O O O O Si O O Si O Si Si O O Si O O O O Si Si O O O Si O Si O O O O O O O O Si O Si Si O O O O O Hf O O Hf Hf Hf O O Hf O O O O O Hf O O Hf Hf Hf Hf O O O O O Hf O Hf O O O Hf O O O O O O O Hf Hf Hf Hf Hf O Hf Hf O O O O O O Hf O O Hf O O O Hf O O Hf O O O Al O O O O O O P O O O O Al O Al O P Al O Al Al O", "tags": "1010111001001001011010101001001001000011101110100000010011100111011000101121211111112112222112121211112112212112222211111121211111112111122111111111111111111111111111", "positions_angstrom": [[3.514, 1.302, 10.339], [4.858, 1.587, 7.955], [4.884, 6.76, 9.856], [4.294, 5.002, 7.033], [10.12, 1.251, 11.117], [2.625, 1.775, 11.634], [3.529, 8.425, 14.023], [9.667, 4.363, 6.438], [8.791, 8.791, 8.581], [1.161, 1.06, 11.493], [9.619, 6.216, 8.101], [8.195, 3.984, 7.058], [3.967, 5.724, 10.733], [8.882, 0.385, 5.486], [7.023, 5.058, 6.702], [10.051, 2.703, 10.403], [2.601, 3.229, 6.222], [0.994, 5.438, 17.8], [7.493, 2.525, 10.891], [2.325, 1.642, 6.322], [7.023, 7.194, 20.055], [7.65, 1.052, 6.332], [2.121, 7.812, 13.543], [9.894, 7.629, 8.837], [3.165, 1.252, 13.064], [5.708, 5.776, 7.29], [1.197, 8.036, 6.562], [2.998, 4.834, 15.992], [0.794, 8.129, 8.159], [0.125, 5.529, 7.007], [5.683, 7.902, 10.7], [8.999, 10.402, 8.587], [2.305, 1.253, 7.926], [3.091, 5.342, 13.154], [0.942, 1.291, 5.58], [7.701, 0.554, 7.884], [5.988, 5.991, 8.878], [3.509, 1.893, 8.832], [6.629, 10.364, 11.649], [7.242, 8.072, 12.798], [2.776, 5.0, 11.624], [0.524, 9.231, 5.709], [6.045, 8.827, 12.005], [2.763, 0.758, 14.561], [5.797, 6.136, 17.56], [8.339, 3.732, 8.655], [2.233, 5.983, 16.905], [3.242, 3.494, 8.842], [4.696, 9.592, 7.398], [5.389, 7.23, 6.628], [7.774, 2.646, 6.279], [4.857, 0.524, 6.697], [4.173, 8.086, 7.306], [9.044, 4.945, 10.978], [3.883, 7.493, 8.8], [3.593, 0.827, 5.713], [8.661, 3.522, 10.233], [5.394, 0.795, 15.113], [10.263, 6.017, 11.32], [1.544, 5.079, 7.667], [6.196, 0.616, 5.799], [9.062, 1.075, 12.345], [2.679, 3.38, 11.559], [10.039, 7.326, 10.397], [0.556, 6.672, 5.941], [9.431, 0.216, 10.085], [1.285, 5.489, 11.16], [10.387, 0.167, 6.066], [2.803, 8.039, 6.445], [2.924, 4.26, 7.437], [7.469, 1.263, 11.99], [10.269, 0.291, 7.677], [5.076, 2.801, 21.103], [8.557, 0.885, 21.704], [6.09, 4.554, 22.69], [7.5, 9.78, 19.991], [1.815, 6.301, 23.667], [4.973, 6.291, 20.987], [10.106, 9.903, 19.918], [1.947, 6.242, 19.675], [10.017, 6.943, 17.138], [1.058, 1.205, 16.791], [2.073, 2.761, 17.868], [8.564, 8.016, 21.721], [9.5, 1.052, 23.445], [7.663, 2.502, 20.204], [2.218, 1.044, 20.226], [6.088, 1.054, 22.697], [8.286, 2.802, 23.791], [3.145, 8.052, 23.628], [6.978, 6.307, 22.072], [7.96, 0.702, 15.329], [1.444, 7.089, 16.013], [1.816, 9.798, 23.67], [4.008, 8.063, 21.781], [6.979, 2.803, 22.072], [1.638, 3.034, 19.873], [8.284, 6.296, 23.787], [9.042, 6.085, 18.85], [0.51, 7.684, 19.218], [1.163, 0.617, 14.912], [0.518, 4.748, 20.24], [9.502, 4.552, 23.432], [4.726, 1.172, 19.221], [6.028, 2.747, 18.925], [3.141, 1.05, 23.618], [0.064, 2.794, 22.728], [5.455, 4.716, 14.826], [6.979, 9.804, 22.075], [8.478, 4.64, 21.617], [2.606, 6.289, 21.789], [8.284, 9.798, 23.798], [0.063, 6.3, 22.731], [0.062, 9.798, 22.74], [6.088, 8.054, 22.699], [0.776, 4.547, 24.505], [4.067, 4.527, 21.778], [3.865, 1.038, 21.569], [8.225, 6.88, 13.976], [8.975, 4.257, 19.625], [6.696, 4.721, 16.292], [9.016, 5.271, 16.375], [9.501, 8.052, 23.44], [8.9, 8.062, 19.638], [3.143, 4.554, 23.617], [2.958, 8.11, 20.01], [3.04, 1.888, 15.725], [2.653, 9.746, 21.834], [8.852, 8.415, 17.704], [7.106, 1.023, 18.134], [5.821, 10.078, 18.844], [5.065, 3.531, 17.349], [0.775, 1.052, 24.514], [8.864, 0.916, 19.482], [7.91, 3.431, 17.826], [3.201, 6.544, 18.037], [10.161, 2.504, 19.638], [1.814, 2.799, 23.665], [0.774, 8.047, 24.512], [5.071, 9.755, 20.966], [1.591, 9.623, 19.685], [3.144, 4.483, 19.884], [9.67, 1.115, 17.504], [2.632, 2.88, 21.803], [0.752, 6.938, 14.266], [10.073, 6.613, 12.823], [6.94, 6.845, 15.48], [5.417, 8.878, 17.404], [4.238, 7.263, 15.074], [6.79, 1.878, 13.326], [6.984, 2.763, 15.639], [9.611, 4.438, 15.16], [3.332, 9.774, 14.859], [0.435, 5.036, 14.717], [1.709, 10.208, 17.826], [8.456, 4.748, 14.149], [3.977, 5.49, 14.582], [9.716, 7.565, 15.086], [5.857, 6.134, 19.317], [9.722, 2.988, 15.625], [6.69, 1.418, 14.831], [3.441, 3.215, 16.769], [6.532, 4.592, 19.703], [5.551, 7.495, 16.401], [8.383, 1.992, 16.616], [4.662, 8.754, 12.884]]}, "structure_after_r2SCAN": {"cell_angstrom": [10.5, 10.5, 30.0], "elements": "O O Si O Si Si Si O O O O Si O O O O O O O Si O Si O Si O Si Si O O Si O Si O O O O O Si O O Si O Si Si O O Si O O O O Si Si O O O Si O Si O O O O O O O O Si O Si Si O O O O O Hf O O Hf Hf Hf O O Hf O O O O O Hf O O Hf Hf Hf Hf O O O O O Hf O Hf O O O Hf O O O O O O O Hf Hf Hf Hf Hf O Hf Hf O O O O O O Hf O O Hf O O O Hf O O Hf O O O Al O O O O O O P O O O O Al O Al O P Al O Al Al O", "tags": "1010111001001001011010101001001001000011101110100000010011100111011000101121211111112112222112121211112112212112222211111121211111112111122111111111111111111111111111", "positions_angstrom": [[3.512, 1.338, 10.348], [4.858, 1.587, 7.955], [4.906, 6.793, 9.851], [4.294, 5.002, 7.033], [10.135, 1.289, 11.105], [2.639, 1.857, 11.632], [3.59, 8.631, 13.991], [9.667, 4.363, 6.438], [8.791, 8.791, 8.581], [1.172, 1.14, 11.532], [9.619, 6.216, 8.101], [8.195, 3.984, 7.058], [4.008, 5.763, 10.743], [8.882, 0.385, 5.486], [7.023, 5.058, 6.702], [10.063, 2.734, 10.378], [2.601, 3.229, 6.222], [1.087, 5.734, 17.77], [7.504, 2.629, 10.907], [2.325, 1.642, 6.322], [7.114, 7.508, 20.002], [7.65, 1.052, 6.332], [2.197, 8.008, 13.486], [9.894, 7.629, 8.837], [3.239, 1.381, 13.052], [5.708, 5.776, 7.29], [1.197, 8.036, 6.562], [3.077, 5.079, 15.965], [0.794, 8.129, 8.159], [0.125, 5.529, 7.007], [5.688, 7.969, 10.672], [8.999, 10.402, 8.587], [2.305, 1.253, 7.926], [3.093, 5.473, 13.151], [0.942, 1.291, 5.58], [7.701, 0.554, 7.884], [5.988, 5.991, 8.878], [3.509, 1.893, 8.832], [6.633, 10.48, 11.561], [7.282, 8.224, 12.721], [2.8, 5.078, 11.628], [0.524, 9.231, 5.709], [6.067, 8.95, 11.933], [2.839, 0.952, 14.561], [5.902, 6.374, 17.501], [8.339, 3.732, 8.655], [2.327, 6.251, 16.859], [3.242, 3.494, 8.842], [4.696, 9.592, 7.398], [5.389, 7.23, 6.628], [7.774, 2.646, 6.279], [4.857, 0.524, 6.697], [4.173, 8.086, 7.306], [9.092, 4.991, 10.981], [3.883, 7.493, 8.8], [3.593, 0.827, 5.713], [8.689, 3.577, 10.228], [5.489, 0.975, 15.227], [10.296, 6.078, 11.319], [1.544, 5.079, 7.667], [6.196, 0.616, 5.799], [9.061, 1.136, 12.323], [2.689, 3.462, 11.564], [10.044, 7.374, 10.396], [0.556, 6.672, 5.941], [9.467, 0.236, 10.075], [1.318, 5.57, 11.144], [10.387, 0.167, 6.066], [2.803, 8.039, 6.445], [2.924, 4.26, 7.437], [7.474, 1.352, 11.971], [10.269, 0.291, 7.677], [5.16, 3.113, 21.042], [8.646, 1.207, 21.656], [6.18, 4.881, 22.633], [7.585, 10.098, 19.942], [1.905, 6.627, 23.61], [5.057, 6.608, 20.915], [10.203, 10.223, 19.885], [2.046, 6.564, 19.623], [10.119, 7.261, 17.091], [1.128, 1.507, 16.745], [2.148, 3.049, 17.82], [8.654, 8.348, 21.665], [9.59, 1.378, 23.388], [7.754, 2.809, 20.155], [2.326, 1.365, 20.168], [6.178, 1.38, 22.64], [8.376, 3.128, 23.734], [3.234, 8.379, 23.571], [7.068, 6.633, 22.015], [8.062, 0.924, 15.333], [1.536, 7.337, 15.949], [1.905, 10.124, 23.613], [4.097, 8.39, 21.724], [7.068, 3.129, 22.015], [1.72, 3.351, 19.829], [8.374, 6.623, 23.73], [9.143, 6.414, 18.812], [0.612, 8.005, 19.168], [1.237, 0.851, 14.894], [0.607, 5.076, 20.206], [9.592, 4.879, 23.375], [4.823, 1.478, 19.133], [6.117, 3.056, 18.873], [3.23, 1.376, 23.561], [0.153, 3.12, 22.671], [5.531, 4.963, 14.756], [7.068, 10.13, 22.018], [8.574, 4.962, 21.562], [2.701, 6.612, 21.738], [8.373, 10.124, 23.741], [0.152, 6.626, 22.674], [0.152, 10.124, 22.683], [6.177, 8.38, 22.642], [0.865, 4.874, 24.448], [4.152, 4.849, 21.723], [3.957, 1.359, 21.524], [8.317, 7.123, 13.938], [9.071, 4.584, 19.573], [6.79, 4.966, 16.202], [9.14, 5.551, 16.383], [9.59, 8.379, 23.383], [9.0, 8.382, 19.583], [3.232, 4.88, 23.56], [3.051, 8.431, 19.954], [3.127, 2.128, 15.682], [2.742, 10.068, 21.785], [8.961, 8.738, 17.652], [7.214, 1.331, 18.079], [5.921, 10.387, 18.767], [5.148, 3.802, 17.289], [0.865, 1.379, 24.457], [8.961, 1.231, 19.442], [7.97, 3.732, 17.763], [3.296, 6.842, 17.975], [10.249, 2.828, 19.595], [1.904, 3.126, 23.608], [0.864, 8.373, 24.455], [5.161, 10.083, 20.913], [1.682, 9.944, 19.64], [3.228, 4.792, 19.832], [9.758, 1.418, 17.489], [2.72, 3.201, 21.755], [0.827, 7.145, 14.214], [10.13, 6.734, 12.802], [7.026, 7.1, 15.433], [5.542, 9.1, 17.397], [4.312, 7.476, 15.034], [6.79, 1.938, 13.317], [7.056, 2.985, 15.572], [9.696, 4.706, 15.172], [3.398, 9.963, 14.86], [0.513, 5.274, 14.688], [1.786, 10.521, 17.787], [8.495, 4.991, 14.2], [4.036, 5.707, 14.532], [9.811, 7.828, 15.025], [5.965, 6.431, 19.256], [9.808, 3.251, 15.62], [6.765, 1.592, 14.851], [3.524, 3.463, 16.726], [6.638, 4.901, 19.678], [5.634, 7.736, 16.36], [8.447, 2.251, 16.597], [4.709, 8.948, 12.842]]}, "run_times": ["melt and quench of 2 cells with the learned potential PET-MAD, 64 runs (166 atoms): 2,057 to 5,194 s each on 4 vCPUs (AMD EPYC, Intel Xeon).", "r²SCAN relaxation, 127 runs (166 atoms): 99 to 726 s each on 16 vCPUs (AMD EPYC, Intel Xeon).", "HSE06 single point, 4 runs (166 atoms): 439 to 823 s each on 16 vCPUs (AMD EPYC, Intel Xeon)."]}